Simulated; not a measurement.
{"material": "amorphous In₆₈Ga₂₁Zn₁₁ oxide", "family": "amorphous oxide semiconductors", "design": {"base": "In", "second": "Ga", "second_percent": 21, "third": "Zn", "third_percent": 11, "fourth": null, "fourth_percent": 0}, "nominal_atomic_percent": {"Ga": 8.59, "In": 27.81, "O": 59.1, "Zn": 4.5}, "method": "One cell of this glass, which learned potentials quenched from the melt and DFT then relaxed. One cell's values scatter about the glass's. Springs kept the hot anions from pairing. So fast a quench leaves more disorder than a real glass has, and the composition may really crystallise or unmix. VASP then calculated the cells in r²SCAN+rVV10 at one k-point, without spin. A cell counts as relaxed if no force is over 0.15 eV/Å. A learned potential proposes how the ions follow a strain or a field, and directions in which it slides are pinned. That can leave one cell's modulus a fifth too high. The moduli are Voigt's averages, an upper bound. Neighbours are counted within 1.32 times the cation's usual distance to its three nearest anions, and their means are over the cations. The mean bond length averages each kind of bond's median. The formation energy is from the elements' crystals and molecules, whose runs had their own cutoff and k-meshes, with no correction. The electrons' responses are plain r²SCAN's. ε∞ is from our DFT code, by perturbation theory on a 3×3×3 mesh, with the cells as VASP had relaxed them. The ions' part of κ is VASP's, with Born charges from a finite field at one k-point. The spectrum is VASP's, of independent electrons on a 3×3×3 mesh, with the empty bands raised by HSE06's shift. Tauc's line is fitted where α is 30,000 to 200,000 per cm, and no gap is given where it ends well below the cells' lowest transitions. The index is at 633 nm, from our DFT code's ε∞, with that spectrum's dispersion.", "check_against_measurements": {"summary": "Against measurements on dense films and bulk glasses of oxides and oxynitrides, this method's mean error, and its root-mean-square error in a change, were: density 1% low and 5% (45 cases); Young's modulus 18% low and 21% (29 cases); index 1% high and 3% (34 cases); dielectric constant κ 3% low and 37% (76 cases); Tauc gap 13% low and 23% (31 cases, and 1 with no value). Over amorphous materials of all sorts, they were 1% high and 2% for 50 bond lengths, and 1% high and 13% for 53 coordination numbers. No formation energy or thermal conductivity was compared. Those cases had ε∞ from VASP's finite field at one k-point, so the index and κ with our DFT code's ε∞ haven't been compared with measurements.", "properties": {"density": {"bar": "met", "least_change_taken_as_resolved": "12%"}, "Young's modulus": {"bar": "missed, with an error in a change of 21% (23% among films), against a bar of 11% and 64% for predicting no change", "least_change_taken_as_resolved": "26%"}, "refractive index": {"bar": "missed, with an error in a change of 4.1% among films, against a bar of 3.5% and 19% for predicting no change", "least_change_taken_as_resolved": "7%"}, "dielectric constant κ": {"bar": "missed, with an error in a change of 37% (45% among films), against a bar of 15% and 90% for predicting no change", "least_change_taken_as_resolved": "57%"}, "mean bond length": {"bar": "missed, with an error in a change of 2.7% among films, against a bar of 2% and 22% for predicting no change", "least_change_taken_as_resolved": "4%"}, "mean coordination number": {"bar": "missed, with an error in a change of 13% (15% among films), against a bar of 10% and 69% for predicting no change", "least_change_taken_as_resolved": "17%"}}}, "atoms_in_the_cell": {"Ga": 9, "In": 27, "O": 58, "Zn": 4}, "density_g_per_cm3": 6.493, "youngs_modulus_gpa": 98.612, "mean_coordination": 5.3, "mean_bond_length_angstrom": 2.089, "formation_energy_ev_per_atom": -1.801, "static_dielectric_constant": 15.846, "refractive_index": 2.153, "bulk_modulus_gpa": 86.734, "shear_modulus_gpa": 37.623, "electronic_dielectric_constant": 4.368, "hse06_gap_between_levels_at_gamma_ev": 2.321, "failures": [], "structure_from_the_learned_potential": {"cubic_cell_side_angstrom": 10.818, "positions_angstrom": {"Ga": [[9.29, 8.608, 4.011], [6.48, 1.656, 5.991], [1.441, 9.276, 1.806], [3.045, 8.234, 4.553], [0.745, 6.486, 3.747], [9.805, 7.051, 1.004], [7.725, 0.378, 3.927], [4.554, 5.71, 9.728], [4.866, 5.398, 5.217]], "In": [[9.893, 6.274, 6.627], [5.876, 3.189, 3.589], [3.879, 0.317, 2.932], [3.552, 0.416, 5.823], [6.809, 8.185, 6.186], [2.902, 0.741, 9.496], [7.144, 6.744, 2.685], [0.068, 1.453, 0.53], [7.337, 4.083, 0.24], [7.023, 4.467, 7.279], [10.452, 9.545, 9.597], [1.565, 6.847, 9.891], [6.243, 1.197, 0.806], [4.003, 5.971, 2.164], [3.508, 3.209, 0.809], [9.416, 3.235, 5.115], [0.076, 4.31, 1.813], [10.22, 4.253, 9.459], [7.638, 6.945, 9.417], [2.173, 3.736, 4.155], [0.871, 8.923, 6.674], [8.055, 9.644, 0.864], [5.804, 10.327, 8.524], [4.576, 8.637, 0.273], [4.063, 3.117, 7.601], [8.445, 1.486, 8.989], [0.534, 0.777, 4.158]], "O": [[7.041, 10.747, 2.329], [3.111, 6.146, 8.532], [7.968, 6.052, 0.833], [0.634, 0.098, 2.18], [10.494, 10.403, 7.633], [8.941, 8.327, 2.199], [3.82, 6.59, 4.176], [7.648, 7.871, 4.382], [4.205, 1.271, 1.119], [10.051, 6.096, 2.693], [3.261, 4.383, 5.954], [4.971, 4.755, 0.476], [3.921, 3.81, 2.858], [0.723, 5.379, 5.237], [1.441, 2.987, 0.888], [6.244, 10.039, 10.694], [9.25, 0.24, 10.712], [10.407, 2.254, 8.943], [5.452, 7.546, 1.845], [1.819, 5.317, 2.68], [5.357, 4.466, 8.545], [5.608, 7.279, 9.54], [5.102, 1.165, 7.227], [6.85, 2.278, 9.984], [5.182, 9.043, 7.032], [6.091, 5.272, 3.724], [1.663, 10.262, 5.396], [4.116, 9.696, 4.449], [5.248, 1.302, 4.367], [0.531, 8.268, 0.573], [1.542, 8.143, 3.374], [3.292, 6.827, 0.257], [9.516, 3.302, 0.514], [2.541, 7.664, 6.288], [0.042, 5.726, 0.026], [9.44, 10.424, 4.183], [2.497, 1.445, 7.406], [5.693, 6.356, 6.54], [0.6, 8.037, 8.521], [3.229, 9.58, 1.63], [7.229, 10.642, 5.64], [0.377, 5.322, 7.973], [1.146, 0.074, 10.201], [8.947, 8.194, 10.385], [3.425, 2.702, 9.588], [3.927, 9.811, 9.364], [7.737, 2.184, 4.396], [7.838, 10.45, 8.283], [2.54, 1.601, 4.16], [0.086, 3.027, 3.595], [6.833, 2.896, 1.829], [7.812, 2.404, 7.148], [5.689, 3.55, 5.84], [8.302, 7.425, 7.476], [10.411, 7.842, 5.266], [8.17, 4.897, 9.114], [8.566, 4.896, 5.893], [10.337, 1.573, 5.878]], "Zn": [[8.946, 0.015, 6.549], [4.194, 7.488, 7.535], [0.582, 1.407, 7.487], [2.008, 5.683, 6.81]]}}, "structure_relaxed_by_dft": {"cubic_cell_side_angstrom": 10.794, "positions_angstrom": {"Ga": [[9.302, 8.594, 4.017], [6.511, 1.682, 6.002], [1.419, 9.261, 1.768], [2.981, 8.254, 4.533], [0.728, 6.442, 3.728], [9.777, 7.016, 0.99], [7.713, 0.384, 3.932], [4.522, 5.706, 9.7], [4.824, 5.426, 5.202]], "In": [[9.854, 6.298, 6.67], [5.871, 3.192, 3.605], [3.873, 0.332, 2.925], [3.646, 0.314, 5.853], [6.746, 8.276, 6.142], [2.896, 0.756, 9.533], [7.15, 6.737, 2.691], [0.052, 1.428, 0.529], [7.284, 4.085, 0.23], [7.013, 4.509, 7.244], [10.401, 9.509, 9.558], [1.543, 6.827, 9.863], [6.238, 1.19, 0.812], [4.004, 5.965, 2.163], [3.493, 3.219, 0.806], [9.446, 3.26, 5.129], [0.059, 4.271, 1.805], [10.178, 4.221, 9.442], [7.585, 6.948, 9.386], [2.173, 3.716, 4.141], [0.884, 8.903, 6.672], [8.032, 9.601, 0.874], [5.799, 10.32, 8.532], [4.55, 8.623, 0.277], [4.067, 3.106, 7.578], [8.433, 1.48, 8.974], [0.572, 0.767, 4.164]], "O": [[7.044, 10.72, 2.331], [3.071, 6.129, 8.514], [7.934, 6.045, 0.828], [0.605, 0.094, 2.182], [10.517, 10.392, 7.62], [8.984, 8.327, 2.199], [3.748, 6.588, 4.151], [7.633, 7.886, 4.367], [4.188, 1.271, 1.087], [9.988, 6.042, 2.691], [3.267, 4.371, 5.941], [4.985, 4.749, 0.469], [3.917, 3.789, 2.85], [0.718, 5.303, 5.206], [1.43, 2.953, 0.878], [6.229, 10.013, 10.675], [9.213, 0.228, 10.693], [10.415, 2.217, 8.97], [5.464, 7.534, 1.822], [1.806, 5.285, 2.639], [5.354, 4.474, 8.517], [5.553, 7.301, 9.476], [5.145, 1.194, 7.253], [6.818, 2.267, 9.952], [5.081, 9.127, 6.984], [6.041, 5.288, 3.701], [1.741, 10.139, 5.319], [4.168, 9.637, 4.386], [5.274, 1.284, 4.368], [0.53, 8.232, 0.523], [1.483, 8.12, 3.329], [3.276, 6.801, 0.262], [9.458, 3.276, 0.514], [2.523, 7.625, 6.282], [0.041, 5.684, 0.024], [9.448, 10.411, 4.243], [2.543, 1.369, 7.395], [5.653, 6.416, 6.509], [0.474, 7.925, 8.459], [3.212, 9.576, 1.621], [7.225, 10.602, 5.648], [0.354, 5.233, 7.927], [1.153, 0.014, 10.219], [8.91, 8.169, 10.356], [3.364, 2.747, 9.553], [3.906, 9.794, 9.361], [7.763, 2.191, 4.403], [7.842, 10.416, 8.252], [2.564, 1.581, 4.185], [0.091, 2.981, 3.572], [6.807, 2.895, 1.833], [7.855, 2.439, 7.144], [5.7, 3.553, 5.83], [8.217, 7.429, 7.439], [10.408, 7.802, 5.275], [8.147, 4.906, 9.089], [8.553, 4.923, 5.864], [10.369, 1.586, 5.884]], "Zn": [[8.98, 0.031, 6.513], [4.173, 7.497, 7.524], [0.629, 1.426, 7.502], [1.986, 5.652, 6.788]]}}, "run_times": ["r²SCAN response to a field in our DFT code, 4 runs (98 to 100 atoms): 26 to 33 s each on one H100."]}